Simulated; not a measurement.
{"formula": "Tl2Cu2MnTe4", "space_group": "C2/m", "property": "orbital make-up of the electronic states", "method": {"name": "r²SCAN+rVV10, with Löwdin's projections of the states", "program": "our DFT code", "known_error": "In our tests on 61 crystals, our DFT code and VASP agreed within 0.05 eV on a centre and 1 point on a share nine times in ten, but another choice of orbitals often changes a share by 10 to 60% of itself, and typically moves a centre by 0.1 eV, or by 0.3 for an early metal's d and 0.7 for a metal's p."}, "notes": ["Our DFT code projects the states on free atoms' orbitals, made orthogonal by Löwdin's method, and our own script averages over energy, so counts and shares are approximate.", "A shell's centre is the mean energy of the middle 80% of its filled states, over all its element's atoms, and its marks are the means around their 10% and 90% points. Its count includes its share of the bonds, so a formally empty shell has one too.", "Energies are from the Fermi level, and states are counted down to −12 eV, or −17 for Tl 6s, Tl 6p, Te 5s and Te 5p. A shell may have gaps between its marks, so its centre is a mean and needn't be a level. Weight in a distant band can pull a mark far out, and the centre too.", "Densities of states are of both spins, and are converged to about 5%, except beside narrow peaks and in dips. Those at the Fermi level are averaged over about 0.1 eV, so beside a steep edge they take in its tail.", "The rest of the states lies in shells that aren't named, such as most elements' outer s, or in no orbital, as between the atoms. Most metals' empty p shells aren't projected on, so their neighbours' counts and shares take in part of that weight.", "These states are calculated without spin–orbit coupling, which would split Te 5p and Tl 6p.", "The remaining notes are on the crystal's structure and ground state.", "r²SCAN+rVV10 can give a metal moments that are too large, or that the real one lacks, and can choose the wrong order."], "values": {"filled_shells": {"Tl 6s": {"electrons_per_atom": 1.9, "centre_eV": -5.16, "lower_mark_eV": -6.6, "upper_mark_eV": -1.8}, "Tl 6p": {"electrons_per_atom": 1.2, "centre_eV": null, "lower_mark_eV": null, "upper_mark_eV": -0.8}, "Cu 3d": {"electrons_per_atom": 9.8, "centre_eV": -2.64, "lower_mark_eV": -3.8, "upper_mark_eV": -1.3}, "Mn 3d": {"electrons_per_atom": 5.4, "centre_eV": -3.38, "lower_mark_eV": -4.3, "upper_mark_eV": -1.6}, "Te 5s": {"electrons_per_atom": 1.8, "centre_eV": -11.28, "lower_mark_eV": -12.1, "upper_mark_eV": -7.4}, "Te 5p": {"electrons_per_atom": 4.5, "centre_eV": -2.74, "lower_mark_eV": -5.4, "upper_mark_eV": -0.6}}, "states_at_the_fermi_level_per_eV_per_atom": 0.43, "mean_states_per_eV_per_atom_in_ranges_from_the_fermi_level": {"−1.5 to 0 eV": 0.68, "−0.3 to 0 eV": 0.5, "0 to 0.3 eV": 0.34, "0 to 1.5 eV": 0.18}, "shares_at_the_fermi_level_percent": {"Te 5p": 65, "Cu 3d": 13, "Mn 3d": 7, "Tl 6p": 6, "Tl 6s": 4, "Te 5s": 1, "the rest": 3}, "states_at_the_fermi_level_per_eV_per_atom_of_its_element": {"Tl 6s": 0.078, "Tl 6p": 0.11, "Cu 3d": 0.25, "Mn 3d": 0.29, "Te 5s": 0.013, "Te 5p": 0.63}}, "structure": {"cell": {"a": 15.754, "b": 4.018, "c": 8.037, "beta": 112.16}, "sites": [["Tl", "4i", 0.1275, 0, 0.5589], ["Cu", "4i", 0.3024, 0, 0.0082], ["Mn", "2a", 0, 0, 0], ["Te", "4i", 0.1981, 0, 0.1958], ["Te", "4i", 0.4786, 0, 0.2184]], "relaxed_in": "r²SCAN+rVV10", "starting_structure": "a calculated one from the Alexandria database"}, "ground_state": {"method": "r²SCAN+rVV10", "program": "our DFT code", "energy_above_hull_meV_per_atom": 10, "magnetic_order": "ferromagnetic"}, "notes_on_the_results": {"notes": ["Part of Tl 6p lies far down, among the s bands, which pull its lower mark down to −11.6 eV, and can pull its centre too, which comes out at −4.52 eV, so neither is given as a value.", "Within 1.5 eV of the Fermi level the density of states, per eV and atom and averaged over about 0.1 eV, is highest (0.84) at −1.20 eV. Within 1.5 eV of the Fermi level it is lowest (0.008) at +1.05 eV."]}, "run_times": {"this_property": ["Our DFT code, r²SCAN+rVV10 single point with density of states (9 atoms, 405 k-points, 2,601-point k-mesh for the density of states, spin-polarised): 1.9 min on 16 vCPUs (AMD EPYC)."]}}